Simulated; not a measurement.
{"formula": "Sc2IrAu", "space_group": "P4/mmm", "property": "Mössbauer parameters", "of": {"nucleus": "197Au"}, "method": {"name": "r²SCAN", "program": "dft", "known_error": "Those of linear gold(I) were 11 to 38% too small, and those of square-planar gold(III) up to 1.9 mm/s off, most of all where the measured one is near zero."}, "notes": ["Spin–orbit coupling is left out, which can move the gradients at and beside Ir and Au. In our tests it moved some heavy elements' by next to nothing, and Bi's in Bi₂Se₃ by over half.", "The line was fitted to shifts from −1.47 to +2.45 mm/s, so one outside that range may be further off."], "values": {"sites": {"Au": {"isomer_shift_mm_per_s": null, "quadrupole_splitting_mm_per_s": 0.14, "Vzz_1e21_V_per_m2": 1.36, "asymmetry": 0.05, "Vzz_axis": "along c"}}}, "structure": {"cell": {"a": 3.205, "c": 6.991}, "sites": [["Sc", "2g", 0, 0, 0.2353], ["Ir", "1c", 0.5, 0.5, 0], ["Au", "1d", 0.5, 0.5, 0.5]], "relaxed_in": "r²SCAN", "starting_structure": "a calculated one from the Alexandria database"}, "ground_state": {"method": "r²SCAN", "program": "dft", "energy_above_hull_meV_per_atom": 15, "magnetic_order": "none"}, "notes_on_the_results": {"notes": ["The parameters are for atoms at rest. Velocities are for the γ ray of 77.3 keV. The splitting has the sign of eQVzz, for the ground level's tabulated quadrupole moment Q of +547 mb (Stone, IAEA, INDC(NDS)-0833, 2021).", "At Au the isomer shift comes out as +5.61 mm/s.", "At Au, a coarser mesh of k-points changes the quadrupole splitting by 0.01 mm/s.", "By Löwdin's projections in the DFT code, Au's d orbitals hold 9.61 electrons, and dxy + dx²−y² − (dxz + dyz)/2 − dz² is +0.01, with z along the axis of Vzz. These counts move charge from anions to cations, so they compare only between sites with like neighbours, and to about 0.03 electron. A positive imbalance makes Vzz more positive, but uneven p orbitals, which aren't counted, often outweigh it.", "The isomer shift is against a source in Pt, from the density at the nucleus by a straight line that is fitted to the measured shifts of 12 sites. It misses those by nearly a fifth of their range, so the shift isn't given as a value.", "The remaining notes are on the crystal's structure and ground state.", "The crystal's relaxation began in space group Pmmm with 4 atoms in the primitive cell, and ended within 0.03 Å of the higher symmetry of space group P4/mmm."]}, "run_times": {"this_property": ["r²SCAN single point with electric field gradients (4 atoms, 13,750 k-points): 1.8 min on 4 vCPUs (Intel Xeon).", "r²SCAN single point with electric field gradients on a coarser k-mesh as a check (4 atoms, 5,184 k-points): 2.1 min on 4 vCPUs (Intel Xeon).", "r²SCAN single point (4 atoms, 2,940 k-points): 35 s on 4 vCPUs (AMD EPYC).", "Together these used 18 vCPU-minutes."]}}